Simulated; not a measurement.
{"formula": "TlScP2S7", "space_group": "C2", "property": "band gap under pressure", "method": {"name": "r²SCAN+rVV10, from cells of slightly less and more volume with the shape and atoms relaxed, at 0 K", "program": "dft", "known_error": "In our tests of r²SCAN on nine mostly stiff crystals without moments, the gap's dE/d ln V was on average 1.0 eV from the measured one and its dE/dP 7 meV per GPa, though a soft crystal's error per GPa can be many times that."}, "notes": ["The slopes leave out spin–orbit coupling, which can change them.", "The remaining notes are on the crystal's structure and ground state.", "The gap in r²SCAN+rVV10 is typically 20 to 30% too narrow, by our tests."], "caution": "Some of these results are doubtful; see the notes after them.", "structure": {"cell": {"a": 8.668, "b": 9.837, "c": 6.256, "beta": 98.15}, "sites": [["Tl", "2a", 0, 0, 0], ["Sc", "2b", 0, 0.3864, 0.5], ["P", "4c", 0.1972, 0.7382, 0.5912], ["S", "2b", 0, 0.8688, 0.5], ["S", "4c", 0.1368, 0.5739, 0.7523], ["S", "4c", 0.168, 0.3601, 0.1988], ["S", "4c", 0.2012, 0.2108, 0.6758]], "relaxed_in": "r²SCAN+rVV10", "starting_structure": "a calculated one from the Materials Project"}, "values": {"gap_slope_with_pressure_meV_per_GPa": -50.1, "gap_slope_with_log_volume_eV": 1.23, "least_direct_gap_slope_with_log_volume_eV": 0.84, "hydrostatic_bulk_modulus_GPa": 24.6}, "ground_state": {"method": "r²SCAN+rVV10", "program": "dft", "energy_above_hull_meV_per_atom": 0, "band_gap_eV": 2.18, "band_gap_with_spin_orbit_eV": 2.16, "magnetic_order": "none"}, "notes_on_the_results": {"notes": ["With 2% less and more volume (steps of 0.02 in ln V), and the shape and atoms relaxed, the pressure changes by +0.53 and −0.46 GPa, which is a bulk modulus of 24.6 GPa. Each 1% of volume changes a by 0.17%, b by 0.34% and c by 0.49%, and the angles too.", "The r²SCAN+rVV10 gap changes by −24 meV when squeezed and by +25 meV when stretched, so dE/d ln V is 1.23 eV and dE/dP is −50.1 meV per GPa.", "The least direct gap changes by −17 meV when squeezed and by +17 meV when stretched, so its dE/d ln V is 0.84 eV and its dE/dP is −34.2 meV per GPa.", "Its elastic constants didn't settle whether the structure is mechanically stable, and these results are for it with its symmetry kept.", "A slope of under 1 eV in the volume is within the method's error, so even its sign is unsure."]}, "run_times": {"this_property": ["r²SCAN+rVV10 relaxation in a fixed cell, 9 runs (11 atoms, 150 k-points): from 14 s (1 step) to 41 s (8 steps) on 16 vCPUs (AMD EPYC), summing to 3.8 min.", "r²SCAN+rVV10 single point with band energies, 3 runs (11 atoms, 36 k-points, bands at 63 k-points): 7 to 9 s each on 16 vCPUs (AMD EPYC), summing to 24 s.", "Together these used 67 vCPU-minutes."]}}